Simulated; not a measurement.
{"formula": "BaPdGe2", "space_group": "R-3m", "property": "relaxed structure and formation energy", "method": {"name": "r²SCAN", "program": "dft", "known_error": "On alloys and other crystals with few anions or none in our tests, it missed measured formation enthalpies by 0.05 eV per atom and volumes by 1.5% on average. Its competing phases and elements may have used any of our builds. Put on one zero, their energies agreed within 0.13 meV per atom in nine of ten, but about one magnetic run in fifty ended in another state."}, "notes": ["A learned potential took the relaxation's first steps, and DFT finished it. No distortion of lower symmetry was looked for, except any that an order of spins or orbitals brings, so the crystal may be unstable against one.", "The hull is built from a list of measured and predicted phases of these elements, in the same method. Most of those were relaxed by a learned potential and then loosely by DFT, which in a few left the potential's cell as it was.", "In our tests the cohesive energies of 22 transition metals missed by 0.4 eV per atom on average, and a compound carries its elements' errors in proportion.", "The states at the Fermi level are averaged over about 0.1 eV.", "The formation energy is relative to bcc Ba, fcc Pd (ferromagnetic in r²SCAN, unlike the real metal; the moments lower that metal by about 10 meV per Pd atom) and diamond Ge."], "values": {"formation_energy_eV_per_atom": -0.663, "energy_above_hull_meV_per_atom": 22, "cohesive_energy_eV_per_atom": 4.14, "band_gap_eV": 0.0, "states_at_fermi_level_per_eV_per_atom": 0.34, "unenhanced_sommerfeld_coefficient_mJ_per_K2_per_mol_of_atoms": 0.81, "density_g_per_cm3": 6.75, "volume_Å3_per_atom": 23.91, "magnetic_order": "none", "dimensions_of_bonding": 3, "is_polar": false, "nearest_neighbours_Å": {"Pd–Ge": 2.6, "Ba–Ge": 3.35}, "neighbours": {"Ba": "8 Ge (6 at 3.35 and 2 at 3.70 Å)", "Pd": "6 Ge at 2.60 Å", "Ge": "3 Pd at 2.60 Å, 3 Ge at 2.89 Å and 4 Ba (3 at 3.35 and 1 at 3.70 Å)"}, "shortest_distances_of_other_pairs_Å": {"Ba–Pd": 3.87}, "lowest_mixture_of_other_formulas": [{"formula": "BaPd2Ge2", "space_group": "Cmcm", "share_of_atoms": 0.625, "formation_energy_eV_per_atom": -0.717, "structure_is_from": "Alexandria"}, {"formula": "BaGe2", "space_group": "Pnma", "share_of_atoms": 0.375, "formation_energy_eV_per_atom": -0.631, "structure_is_from": "the Materials Project"}], "energy_above_that_mixture_meV_per_atom": 22}, "structure": {"cell": {"a": 4.312, "c": 17.813}, "sites": [["Ba", "3a", 0, 0, 0], ["Pd", "3b", 0, 0, 0.5], ["Ge", "6c", 0, 0, 0.2079]], "relaxed_in": "r²SCAN", "before_relaxation": {"source": "a calculated one from the Alexandria database", "space_group": "R-3m", "cell": {"a": 4.35, "c": 17.903}, "sites": [["Ba", "3a", 0, 0, 0], ["Pd", "3b", 0, 0, 0.5], ["Ge", "6c", 0, 0, 0.2087]]}}, "notes_on_the_results": {"notes": ["Another structure of this formula, one from Alexandria in space group Pmmn, lies 4 meV per atom below the crystal, which counts as a tie, and its volume is about 2% larger.", "No moments survive from a start with parallel spins."]}, "run_times": {"relaxation_and_ground_state": ["The learned potential PET-MAD, first guess at the structure, which DFT may not use (4 atoms): 11 s on 4 vCPUs (AMD EPYC).", "r²SCAN single point, 3 runs (4 atoms): from 8 s (320 k-points, spin-polarised, light settings) to 13 s (320 k-points, light settings) on 4 vCPUs (Intel Xeon), summing to 32 s.", "r²SCAN relaxation (4 atoms, 500 k-points, 4 steps): 16 s on 4 vCPUs (Intel Xeon).", "r²SCAN relaxation (4 atoms, 2,560 k-points, 6 steps): 21 s on 16 vCPUs (Intel Xeon).", "r²SCAN single point with band energies (4 atoms, 500 k-points, bands at 264 k-points): 25 s on 4 vCPUs (Intel Xeon).", "Together these used 11 vCPU-minutes."]}}